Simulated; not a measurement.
{"formula": "AuGaTe3", "space_group": "P-1", "property": "plasma frequency and Fermi velocity", "method": {"name": "r²SCAN+rVV10", "program": "The DFT code and BoltzTraP2 26.3.1", "known_error": "In our tests on 28 metals, its plasma frequencies missed the measured ones by 13% in the median and were mostly too high, most of all in the magnets Fe and FeSn, at 1.7 and 2.6 times the measured."}, "notes": ["BoltzTraP2 interpolated the bands from 2889 irreducible k-points. The sums over the Fermi surface are at 300 K, without spin–orbit coupling. The plasma frequency is Drude's, unscreened. All electrons are taken to have one mean free path λ, which isn't calculated. Correlations that make electrons heavier are left out."], "caution": "Some of these results are doubtful; see the notes after them.", "values": {"plasma_frequency_eV": 0.37, "rms_fermi_velocity_1e5_m_per_s": 2.29, "resistivity_times_mean_free_path_1e-16_ohm_m2": 941, "lowest_plasma_frequency_eV": 0.14, "highest_plasma_frequency_eV": 0.52, "resistivity_times_mean_free_path_along_best_axis_1e-16_ohm_m2": 518, "resistivity_times_mean_free_path_along_worst_axis_1e-16_ohm_m2": null}, "structure": {"cell": {"a": 6.793, "b": 7.079, "c": 7.012, "alpha": 67.33, "beta": 85.79, "gamma": 74.77}, "sites": [["Au", "2i", 0.0202, 0.1955, 0.1492], ["Ga", "2i", 0.1764, 0.2917, 0.5802], ["Te", "2i", 0.1971, 0.6692, 0.5599], ["Te", "2i", 0.2578, 0.9694, 0.9386], ["Te", "2i", 0.3368, 0.3168, 0.2265]], "relaxed_in": "r²SCAN+rVV10", "starting_structure": "a calculated one from the Alexandria database"}, "ground_state": {"method": "r²SCAN+rVV10", "program": "dft", "energy_above_hull_meV_per_atom": 81, "magnetic_order": "none"}, "notes_on_the_results": {"notes": ["The plasma frequency is 0.52 eV at 16° from [011], 0.35 at 6° from a and 0.14 at 7° from [01−1], with a root mean square of 0.37. On their own k-mesh, these sums have 0.030 states per eV and atom at the Fermi level.", "The resistivity times λ is 518 × 10⁻¹⁶ Ω m² at 16° from [1−1−1], 977 at 8° from a and 4300 at 4° from [01−1], with a harmonic mean of 941. A product of over 999 isn't given as a value, since it is only rough, and the k-mesh's noise can make it far too low.", "A plasma frequency under 0.2 eV may be mostly the k-mesh's noise.", "In this method it has few carriers, whose number rests on a slight overlap of the bands, so these figures are only rough.", "The remaining notes are on the crystal's structure and ground state.", "The ground state's bands, in r²SCAN+rVV10, touch or overlap only slightly, and that functional can close a real gap."]}, "run_times": {"this_property": ["r²SCAN+rVV10 single point with band energies, 8 runs (10 atoms, 80 k-points): from 16 s (bands at 141 k-points) to 61 s (bands at 1,445 k-points) on 16 vCPUs (AMD EPYC), summing to 5.2 min.", "BoltzTraP2, band interpolation and Boltzmann transport, 4 runs (10 atoms, 4 bands): from 3 s (141 irreducible k-points) to 50 s (2,889 irreducible k-points) on 4 vCPUs (AMD EPYC), summing to 62 s.", "Together these used 87 vCPU-minutes."]}}